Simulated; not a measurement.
{"step": "C2H4* → 2 CH2*", "face": "Ru(10-11)", "about": "Part of a network of reactions for the thermal atomic layer deposition of Ru on itself. The slab was cut from the crystal at rev-vdW-DF2's lattice (a = 2.711, c = 4.276 Å), and is 6.5 Å thick, with its lowest 50% of atoms held. In rev-vdW-DF2 its surface energy is 10% above that of the lowest face that was tried, (0001). In rev-vdW-DF2's tests of this slab with Cl, CO and an adatom, a finer k-mesh than the energies' moved an energy of adsorption by up to 0.02 eV (1.0%), a wider cell (where the site was the same) by 0.008 eV (0.4%), and more held layers by 0.09 eV (4.8%), where the percentages are of those energies' mean size.", "method": "Plane-wave PAW DFT in our DFT code. rev-vdW-DF2 made the structures and vibrations, from starts that learned potentials proposed, and r²SCAN+rVV10, optB88-vdW and RPBE are single points on those structures. optB88-vdW is close kin to rev-vdW-DF2, so their agreement shows little, and RPBE has no dispersion, so it binds large fragments too weakly. A star marks what is adsorbed. Each fragment is alone in its cell on a clean face, where a film that grows is crowded and rough. Energies are electronic, with no zero-point energy unless they say so. The slab is Ru56, with its lowest 28 atoms held, in a cell of 0.93 nm² by 22.5 Å, with a dipole correction. Its k-mesh is 2×2 shifted for structures and 3×3 for energies, which are extrapolated from a Gaussian smearing of 0.2 eV. Each energy had a search for lower electronic states. rev-vdW-DF2's also tested for a magnet, and the other methods have spin only where it found one. Wavenumbers are with the slab held still, so by the reduced mass the stretch of a bond to one of its atoms is too low, by up to about half where that atom is much the lighter. Reactants and products are each at their lowest found, and apart, from runs that aren't among those timed here. Free molecules and solids were relaxed in rev-vdW-DF2 too, in cells and meshes of their own, and each method has one cutoff for them and the slab. Atoms count as bonded within 1.22 times the sum of their covalent radii plus 0.1 Å, and hollows of different stacking aren't told apart.", "search": "The learned potential PET-MAD began 18 scans and 40 guesses with the bonds half made, and refined the lowest, which it also tried at 24 other places. Another learned potential climbed from 32 copies of the lowest tops. DFT tried 3 of the lowest paths, and a lower one may exist. Moves between sites and conformers are taken to be faster than the step. One calculator jumped between all these structures, which is the likely cause of any warning on its trajectory's energy.", "known_errors": ["Against 15 barriers of small molecules on Ru, Rh, Ir and NiAl, derived from measurements (three are those of functionals that match molecular beams, one of them RPBE), the mean absolute error was 0.41 eV (46% of the mean size) in rev-vdW-DF2, 0.50 (55%) in r²SCAN+rVV10, 0.35 (39%) in optB88-vdW and 0.16 (18%) in RPBE. On average rev-vdW-DF2 put the 7 from the gas 0.56 eV (77%) too low, the 5 splittings on the surface 0.29 eV (31%) too low and the 3 recombinations 0.28 eV (22%) too high. In rev-vdW-DF2, 29 differences between them of over 0.2 eV (0.87 on average) were 58% off, and 86% had the right sign. So rev-vdW-DF2 missed our pass mark (0.2 eV and 25%, with differences under 50% off and 85% right in sign). RPBE met it. Trends between faces are barely tested. No measured case had a halogen, a precursor or a large ligand, or was on Mo or a silicide.", "A random 162 steps were searched again on PET-MAD alone, about three times as hard and from another seed. In rev-vdW-DF2 its top was over 0.1 eV lower (about 14% of a typical barrier) in 24, and that much higher in 11. Only 10 of the lower ones were converged saddles that lead to the products, and those were at most 0.5 eV lower.", "As a test of the program alone, VASP made r²SCAN+rVV10 single points on the same structures for 1099 steps of smaller fragments without spin. Its barriers differed from our DFT code's by a mean 0.004 eV (0.6% of their mean size), and by at most 0.03."], "outcome": "The top is a saddle that was converged on DFT's forces, with a negative curvature along its mode. DFT relaxations from its two sides gave the structures before and after it. Those could stop at 0.05 eV/Å, so either may be a shelf and no true minimum.", "top_above_the_reactants_eV": {"rev-vdW-DF2": 0.82, "r²SCAN+rVV10": 0.87, "optB88-vdW": 0.84, "RPBE": 0.87, "range": "0.05 eV, 6% of their mean size (0.05 eV without RPBE)"}, "top_above_the_free_molecule_eV": {"rev-vdW-DF2": -0.82, "r²SCAN+rVV10": -1.04, "optB88-vdW": -0.67, "RPBE": 0.1, "range": "1.14 eV, 173% of their mean size (0.37 eV without RPBE)", "signs": "differ, but only by RPBE's"}, "reaction_energy_eV": {"rev-vdW-DF2": -0.31, "r²SCAN+rVV10": -0.4, "optB88-vdW": -0.19, "RPBE": -0.23, "range": "0.21 eV, 74% of their mean size (0.21 eV without RPBE)", "signs": "agree"}, "rates": {"about": "By transition-state theory, at kT/h over the highest in free energy of the top and the two sides, with no tunnelling, diffusion or count of equivalent paths. Where two fragments meet, a constant is per site, and is to be multiplied by both coverages. The adsorbate's atoms vibrate harmonically on a rigid slab, with imaginary modes and those under 50 cm⁻¹ raised to that, which understates the entropy of what is loosely bound.", "°C": [200, 300, 400], "forward": {"rev-vdW-DF2_zero_point_change_to_the_top_eV": -0.09, "rev-vdW-DF2_prefactor_over_the_top_at_300_°C_per_s": "1.6e+13", "log10_rate_constant_per_s": {"rev-vdW-DF2": [5.3, 6.7, 7.8], "r²SCAN+rVV10": [4.8, 6.3, 7.4], "optB88-vdW": [5.1, 6.6, 7.6], "RPBE": [4.7, 6.3, 7.4], "range": [0.6, 0.4, 0.4], "range_without_RPBE": [0.5, 0.4, 0.4]}}, "backward": {"rev-vdW-DF2_zero_point_change_to_the_top_eV": 0.09, "rev-vdW-DF2_prefactor_over_the_top_at_300_°C_per_s": "2.0e+13", "log10_rate_constant_per_s": {"rev-vdW-DF2": [0.2, 2.5, 4.1], "r²SCAN+rVV10": [-1.3, 1.3, 3.1], "optB88-vdW": [1.3, 3.5, 4.9], "RPBE": [0.5, 2.8, 4.4], "range": [2.6, 2.2, 1.8], "range_without_RPBE": [2.6, 2.2, 1.8]}}, "from_the_gas": {"about": "Of an ideal gas that is trapped at every collision, and then either leaves or takes this step, on 15 sites a nm².", "collisions_per_site_and_s_at_10_Pa": [15000.0, 14000.0, 13000.0], "log10_chance_per_collision": {"rev-vdW-DF2": [0.0, 0.0, 0.0], "r²SCAN+rVV10": [0.0, 0.0, 0.0], "optB88-vdW": [0.0, 0.0, 0.0], "RPBE": [-3.9, -3.8, -3.6], "range": [3.9, 3.8, 3.6], "range_without_RPBE": [0.0, 0.0, 0.0]}}}, "in_rev-vdW-DF2": {"apart": {"C2H4*": "C to 2 Ru (×2)", "CH2*": "C to 3 Ru; H to 1 Ru"}, "along_the_path": {"before": {"eV_against_the_top_on_the_structures_mesh": -0.7, "parting_C1–C4_Å": 1.46, "bonded": "C to 3 Ru; C to 1 Ru"}, "top": {"eV_against_the_top_on_the_structures_mesh": 0.0, "parting_C1–C4_Å": 2.02, "bonded": "C to 3 Ru; C to 2 Ru"}, "after": {"eV_against_the_top_on_the_structures_mesh": -0.5, "parting_C1–C4_Å": 2.76, "bonded": "C to 3 Ru; H to 1 Ru; C to 2 Ru"}}, "at_the_top": {"bonds_to_the_slab_Å": {"C1–Ru(s)": [2.06, 2.3, 2.31], "C4–Ru(s)": [2.11, 2.23]}, "own_bonds_Å": {"C1–H2": 1.11, "C1–H3": 1.11, "C4–H5": 1.1, "C4–H6": 1.1}, "bader_charge_e": -0.55, "bader_charges_e": {"C1": -0.41, "H2": 0.06, "H3": 0.06, "C4": -0.32, "H5": 0.04, "H6": 0.04}, "work_function_eV": {"clean": 5.2, "with_it": 4.71}, "d_band_centre_of_the_bonded_atoms_when_clean_eV": -1.38, "largest_move_of_a_slab_atom_Å": 0.15, "wavenumbers_cm-1": "434i 116 203 212 324 498 510 640 757 824 856 923 1259 1322 2813 2866 2960 3044", "structure_Å": "C1 0.00 0.00 1.49; H2 0.22 0.90 2.12; H3 0.23 -0.91 2.09; C4 -2.01 -0.01 1.62; H5 -2.11 -0.92 2.22; H6 -2.11 0.91 2.22; Ru(s) -1.07 -0.01 -0.27; Ru(s) 1.16 -1.37 0.04; Ru(s) 1.16 1.34 0.03; Ru(s) -3.67 -0.01 0.13"}}, "notes": ["No barrier was sought between the gas and its adsorbed state."], "run_times": ["a search for a fragment's poses with the learned potential PET-MAD (62 atoms): 122 s on 16 vCPUs (AMD EPYC).", "a search for a step's saddles with the learned potential PET-MAD (62 atoms): 561 s on 16 vCPUs (Intel Xeon).", "rev-vdW-DF2 search for a saddle and its ends in our DFT code, with the learned potential PET-MAD choosing the steps, 2 runs (62 atoms): 268 to 371 s each on 16 vCPUs (AMD EPYC, Intel Xeon).", "rev-vdW-DF2 relaxation of a slab in our DFT code (56 atoms): 27 s on 16 vCPUs (AMD EPYC).", "rev-vdW-DF2 single point on a slab in our DFT code, with a search for lower electronic states, 3 runs (56 to 62 atoms): 19 to 376 s each on 16 vCPUs (AMD EPYC, Intel Xeon).", "r²SCAN+rVV10 single point on a slab in our DFT code, with a search for lower electronic states, 2 runs (56 to 62 atoms): 125 to 134 s each on 16 vCPUs (AMD EPYC).", "optB88-vdW single point on a slab in our DFT code, with a search for lower electronic states, 2 runs (56 to 62 atoms): 34 to 45 s each on 16 vCPUs (AMD EPYC).", "RPBE single point on a slab in our DFT code, with a search for lower electronic states, 2 runs (56 to 62 atoms): 57 to 65 s each on 16 vCPUs (Intel Xeon).", "searches for saddles and their ends with a learned potential, and not DFT (62 atoms): 13 s on one shared H100.", "rev-vdW-DF2 force constants of an adsorbate by finite differences in our DFT code (62 atoms): 520 s on 16 vCPUs (AMD EPYC)."]}